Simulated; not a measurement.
{"formula": "GeV4Se4S4", "space_group": "F-43m", "property": "phonon spectrum", "method": {"name": "harmonic phonons by finite displacements in r²SCAN", "program": "The DFT code for the forces and phonopy 4.13 for the interpolation, with our own scripts for the force constants and sums", "known_error": "In our tests of r²SCAN on magnetic insulators, mostly with a U, the highest optical frequency at Γ, without any longitudinal shift, was typically 1% from the measured one and at worst 35% (17 crystals), and the entropy, which lacks the spins' part, up to 22% too low (4)."}, "notes": ["The force constants are from frozen waves at 4 distinct wavevectors, on a superlattice that is at least 14 Å across.", "Its magnetic state has less symmetry than its space group, as has any distortion that comes with it, which can split modes, and where it makes two kinds of one named point, the softer is listed.", "The sums over the modes are given whether or not the crystal survives to each temperature, and leave out anharmonicity, thermal expansion and the spins' part.", "An instability between the calculated wavevectors could be missed, as could a weak one to a uniform strain.", "The Debye temperature is that of a Debye spectrum with the same mean frequency, and can lie far from the usual one, which rests on the sound waves.", "The dispersion's lines are in the reciprocal axes of the conventional cell, and run from Γ up to the wave that doubles the primitive cell. A point with * is interpolated, which is least sure for the lowest branches, and can make a real mode imaginary. The moments make some equivalent directions unlike. Each line is only one of those, and its indices don't say which. Without the LO–TO splitting, its longitudinal modes may be too low at ζ = 0, and any interpolated point is less sure.", "The remaining notes are on the crystal's structure and ground state.", "r²SCAN can choose the wrong magnetic order, or give one to a crystal that really has none."], "caution": "Some of these results are doubtful; see the notes after them.", "structure": {"cell": {"a": 10.149}, "sites": [["Ge", "4a", 0, 0, 0], ["V", "16e", 0.3968, 0.3968, 0.3968], ["Se", "16e", 0.1358, 0.1358, 0.1358], ["S", "16e", 0.6225, 0.6225, 0.6225]], "relaxed_in": "r²SCAN", "starting_structure": "a calculated one from the Open Quantum Materials Database"}, "values": {"has_imaginary_modes": false, "highest_frequency_cm-1": 425, "optical_frequencies_at_gamma_cm-1": [108, 108, 118, 118, 122, 122, 141, 141, 141, 153, 154, 154, 154, 169, 181, 183, 196, 196, 223, 224, 224, 258, 260, 263, 263, 272, 305, 305, 310, 312, 320, 328, 385, 418, 418, 425], "frequencies_at_zone_boundary_cm-1": {"L": [59, 62, 87, 88, 112, 117, 121, 122, 132, 138, 139, 146, 149, 154, 154, 162, 164, 190, 190, 195, 205, 208, 212, 217, 257, 258, 259, 264, 274, 304, 307, 309, 311, 320, 333, 381, 412, 416, 425], "X": [76, 76, 89, 89, 112, 116, 116, 123, 123, 135, 141, 141, 143, 149, 163, 169, 169, 181, 188, 206, 206, 208, 212, 212, 257, 257, 258, 262, 279, 304, 304, 309, 310, 318, 338, 383, 413, 413, 421]}, "dispersion_cm-1": {"(ζ, 0, 0)": {"ζ = 0": [0, 0, 0, 108, 108, 118, 118, 123, 123, 141, 141, 141, 153, 154, 154, 154, 169, 181, 183, 196, 196, 223, 224, 224, 258, 260, 263, 263, 272, 305, 305, 310, 312, 320, 328, 385, 418, 418, 425], "ζ = 1/2*": [48, 50, 71, 104, 107, 115, 115, 123, 130, 137, 142, 145, 150, 152, 158, 159, 167, 182, 187, 197, 201, 212, 216, 220, 258, 258, 261, 266, 270, 305, 306, 309, 312, 320, 330, 381, 417, 419, 422], "ζ = 1": [79, 79, 88, 93, 110, 120, 124, 127, 133, 133, 143, 143, 145, 148, 161, 165, 171, 179, 188, 198, 199, 206, 212, 213, 258, 258, 259, 259, 275, 306, 307, 308, 312, 321, 331, 378, 415, 417, 418]}, "(ζ, ζ, 0)": {"ζ = 0": [0, 0, 0, 108, 108, 118, 118, 123, 123, 141, 141, 141, 153, 154, 154, 154, 169, 181, 183, 196, 196, 223, 224, 224, 258, 260, 263, 263, 272, 305, 305, 310, 312, 320, 328, 385, 418, 418, 425], "ζ = 1/2*": [56, 69, 92, 94, 107, 110, 115, 120, 133, 140, 142, 146, 152, 154, 157, 161, 162, 185, 190, 196, 204, 208, 213, 219, 257, 259, 259, 265, 273, 304, 306, 309, 312, 320, 333, 381, 412, 419, 423], "ζ = 1": [76, 76, 89, 89, 112, 116, 116, 123, 123, 135, 141, 141, 143, 149, 163, 169, 169, 181, 188, 206, 206, 208, 212, 212, 257, 257, 258, 262, 279, 304, 304, 309, 310, 318, 338, 383, 413, 413, 421]}, "(ζ, ζ, ζ)": {"ζ = 0": [0, 0, 0, 108, 108, 118, 118, 123, 123, 141, 141, 141, 153, 154, 154, 154, 169, 181, 183, 196, 196, 223, 224, 224, 258, 260, 263, 263, 272, 305, 305, 310, 312, 320, 328, 385, 418, 418, 425], "ζ = 1/4*": [36, 38, 67, 101, 103, 115, 121, 121, 128, 141, 145, 146, 149, 151, 154, 158, 164, 186, 187, 197, 200, 215, 219, 220, 256, 260, 261, 265, 271, 304, 306, 309, 312, 320, 331, 383, 415, 418, 424], "ζ = 1/2": [59, 62, 87, 88, 112, 117, 121, 122, 132, 138, 139, 146, 149, 154, 154, 162, 164, 190, 190, 195, 205, 208, 212, 217, 257, 258, 259, 264, 274, 304, 307, 309, 311, 320, 333, 381, 412, 416, 425]}}, "density_of_states": {"bin_width_cm-1": 25, "percent_of_modes": [0, 1, 3, 6, 10, 12, 12, 8, 10, 0, 12, 0, 13, 3, 0, 3, 8, 0]}, "mean_frequency_cm-1": 214, "mean_frequency_by_element_cm-1": {"Ge": 197, "V": 224, "Se": 156, "S": 266}, "debye_temperature_of_the_mean_frequency_K": 411, "widest_gap_cm-1": 40, "branch_groups": [{"branches": 17, "range_cm-1": [0, 171], "kinetic_energy_percent": {"Se": 51, "V": 25, "S": 16}}, {"branches": 7, "range_cm-1": [179, 224], "kinetic_energy_percent": {"V": 38, "S": 35, "Se": 25}}, {"branches": 5, "range_cm-1": [255, 279], "kinetic_energy_percent": {"Ge": 33, "Se": 29, "V": 23, "S": 16}}, {"branches": 4, "range_cm-1": [303, 312], "kinetic_energy_percent": {"S": 57, "V": 43}}, {"branches": 1, "range_cm-1": [318, 321], "kinetic_energy_percent": {"S": 58, "V": 42}}, {"branches": 1, "range_cm-1": [328, 338], "kinetic_energy_percent": {"S": 61, "V": 38}}, {"branches": 1, "range_cm-1": [378, 385], "kinetic_energy_percent": {"S": 78, "V": 22}}, {"branches": 3, "range_cm-1": [411, 425], "kinetic_energy_percent": {"S": 62, "V": 38}}], "zero_point_energy_meV_per_atom": 39.8, "vibrational_free_energy_meV_per_atom": {"50 K": 40, "100 K": 37, "200 K": 22, "298 K": -3, "600 K": -120, "1000 K": -334}, "vibrational_entropy_J_per_K_mol_atoms": {"50 K": 2.1, "100 K": 8.1, "200 K": 19.8, "298 K": 28.3, "600 K": 44.8, "1000 K": 57.4}, "isochoric_heat_capacity_J_per_K_mol_atoms": {"50 K": 4.9, "100 K": 12.9, "200 K": 20.2, "298 K": 22.5, "600 K": 24.3, "1000 K": 24.7}, "isochoric_specific_heat_at_298_K_J_per_g_K": 0.406, "mean_on_site_force_constant_N_per_m": {"Ge": 192, "V": 182, "Se": 128, "S": 154}, "rms_displacement_along_one_axis_at_298_K_Å": {"Ge": 0.079, "V": 0.085, "Se": 0.083, "S": 0.089}, "rms_displacement_along_one_axis_at_0_K_Å": {"Ge": 0.039, "V": 0.044, "Se": 0.04, "S": 0.05}}, "ground_state": {"method": "r²SCAN", "program": "dft", "energy_above_hull_meV_per_atom": 9, "magnetic_order": "antiferromagnetic", "kind_of_order_is_decided_in_this_method": false}, "notes_on_the_results": {"notes": ["With so small a gap the electrons are smeared by 0.15 eV, as a metal's are, which can put some of them across it.", "The band gap in r²SCAN is too small for Born charges, so the LO–TO splitting is left out near Γ, and the top of each band of modes may be too low. So may the highest frequency, and any gap between the bands may be too wide or not be real.", "The zone's boundary is listed only where a wave doubles the cell. The softest mode there has 44% of its kinetic energy on Se, 32% on V and 18% on S, and moves the atoms mostly across the wavevector.", "The forces are those of its calculated antiferromagnetic order at 0 K.", "The remaining notes are on the crystal's structure and ground state.", "The magnetic order is undecided, since the states that were compared may fill their orbitals differently.", "In its magnetic order, a distortion strains the crystal by up to 1.0% and shifts atoms by up to 0.02 Å, which is averaged out in the structure that is given.", "Calculated moments can open a gap as narrow as this crystal's in one that is really a metal, as r²SCAN's do in TaSe₂, though a real gap may also be wider."]}, "run_times": {"this_property": ["r²SCAN single point, 56 runs (spin-polarised): from 32 s (26 atoms, 108 k-points) to 3.3 min (52 atoms, 54 k-points) on 16 vCPUs (AMD EPYC), summing to 1.7 h.", "phonopy, phonon spectrum and thermal properties from given force constants (13 atoms): 2 s on 4 vCPUs (AMD EPYC).", "phonopy, phonon density of states from given force constants (13 atoms): 2 s on 4 vCPUs (AMD EPYC).", "phonopy, phonon dispersion from given force constants (13 atoms): 2 s on 4 vCPUs (AMD EPYC).", "Together these used 28 vCPU-hours."]}}